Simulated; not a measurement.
{"formula": "Ti2Pd3Zn", "space_group": "P4mm", "property": "relaxed structure and formation energy", "method": {"name": "r²SCAN", "program": "dft", "known_error": "On alloys and other crystals with few anions or none in our tests, it missed measured formation enthalpies by 0.05 eV per atom and volumes by 1.5% on average. Its competing phases and elements may have used any of our builds. Put on one zero, their energies agreed within 0.13 meV per atom in nine of ten, but about one magnetic run in fifty ended in another state."}, "notes": ["A learned potential took the relaxation's first steps, and DFT finished it. No distortion of lower symmetry was looked for, except any that an order of spins or orbitals brings, so the crystal may be unstable against one.", "The hull is built from a list of measured and predicted phases of these elements, in the same method. Most of those were relaxed by a learned potential and then loosely by DFT, which in a few left the potential's cell as it was.", "In our tests the cohesive energies of 22 transition metals missed by 0.4 eV per atom on average, and a compound carries its elements' errors in proportion.", "The states at the Fermi level are averaged over about 0.1 eV.", "A label such as Ti1 counts that element's sites, in the structure's order.", "The formation energy is relative to ω-Ti (lower in r²SCAN than its usual form), fcc Pd (ferromagnetic in r²SCAN, unlike the real metal; the moments lower that metal by about 10 meV per Pd atom) and hcp Zn.", "Our list of phases has no other structure of this formula, so none was compared."], "structure": {"cell": {"a": 3.289, "c": 8.36}, "sites": [["Ti", "1a", 0, 0, 0], ["Ti", "1b", 0.5, 0.5, 0.4851], ["Pd", "1a", 0, 0, 0.3344], ["Pd", "1a", 0, 0, 0.6689], ["Pd", "1b", 0.5, 0.5, 0.1406], ["Zn", "1b", 0.5, 0.5, 0.8198]], "relaxed_in": "r²SCAN", "before_relaxation": {"source": "a guess, made by putting other elements into another crystal's structure, and relaxing or resizing it with learned potentials", "space_group": "P4mm", "cell": {"a": 3.296, "c": 8.369}, "sites": [["Ti", "1a", 0, 0, 0], ["Ti", "1b", 0.5, 0.5, 0.4821], ["Pd", "1a", 0, 0, 0.3327], ["Pd", "1a", 0, 0, 0.6636], ["Pd", "1b", 0.5, 0.5, 0.1397], ["Zn", "1b", 0.5, 0.5, 0.8179]]}}, "values": {"formation_energy_eV_per_atom": -0.617, "energy_above_hull_meV_per_atom": 0, "cohesive_energy_eV_per_atom": 4.47, "band_gap_eV": 0.0, "states_at_fermi_level_per_eV_per_atom": 0.56, "unenhanced_sommerfeld_coefficient_mJ_per_K2_per_mol_of_atoms": 1.31, "density_g_per_cm3": 8.82, "volume_Å3_per_atom": 15.07, "magnetic_order": "none", "dimensions_of_bonding": 3, "is_polar": true, "nearest_neighbours_Å": {"Ti–Pd": 2.61, "Pd–Zn": 2.65}, "neighbours": {"Ti1": "6 Pd (4 at 2.61, 1 at 2.77 and 1 at 2.80 Å), 4 Zn at 2.77 Å and 4 Ti at 3.29 Å", "Ti2": "9 Pd (4 at 2.65, 4 at 2.79 and 1 at 2.88 Å), 1 Zn at 2.80 Å and 4 Ti at 3.29 Å", "Pd1": "5 Ti (4 at 2.65 and 1 at 2.80 Å) and 5 Pd (1 at 2.80 and 4 at 2.83 Å)", "Pd2": "4 Zn at 2.65 Å, 5 Ti (1 at 2.77 and 4 at 2.79 Å) and 1 Pd at 2.80 Å", "Pd3": "5 Ti (4 at 2.61 and 1 at 2.88 Å), 1 Zn at 2.68 Å and 4 Pd at 2.83 Å", "Zn": "5 Pd (4 at 2.65 and 1 at 2.68 Å) and 5 Ti (4 at 2.77 and 1 at 2.80 Å)"}, "shortest_distances_of_other_pairs_Å": {"Zn–Zn": 3.29}, "lowest_mixture_of_other_formulas": [{"formula": "TiPd2Zn", "space_group": "I4/mmm", "share_of_atoms": 0.667, "formation_energy_eV_per_atom": -0.634, "structure_is_from": "Alexandria"}, {"formula": "Ti2Pd3", "space_group": "Cmcm", "share_of_atoms": 0.208, "formation_energy_eV_per_atom": -0.616, "structure_is_from": "the Materials Project"}, {"formula": "Ti2Pd", "space_group": "I4/mmm", "share_of_atoms": 0.125, "formation_energy_eV_per_atom": -0.453, "structure_is_from": "the Materials Project"}], "energy_above_that_mixture_meV_per_atom": -10}, "notes_on_the_results": {"notes": ["The relaxed crystal is itself among the listed phases, one built by analogy with a form of Hf₂Pd₃Zn.", "No lower state came from starting with parallel or opposed spins. The first, coarse run had moments, which died in the relaxation."]}, "run_times": {"relaxation_and_ground_state": ["The learned potential PET-MAD, first guess at the structure, which DFT may not use (6 atoms): 10 s on 4 vCPUs (Intel Xeon).", "r²SCAN single point, 8 runs (6 atoms): from 8 s (384 k-points, light settings) to 18 s (968 k-points) on 4 vCPUs (AMD EPYC), summing to 1.7 min.", "r²SCAN relaxation, 2 runs (6 atoms, 384 k-points, spin-polarised, 5 steps): 30 to 37 s each on 4 vCPUs (AMD EPYC).", "r²SCAN single point, 3 runs (12 atoms, spin-polarised, light settings): from 26 s (192 k-points) to 38 s (256 k-points) on 4 vCPUs (AMD EPYC), summing to 91 s.", "r²SCAN single point (12 atoms, 256 k-points, spin-polarised, light settings): 20 s on 16 vCPUs (AMD EPYC).", "r²SCAN single point with band energies (6 atoms, 486 k-points, bands at 234 k-points): 22 s on 4 vCPUs (AMD EPYC).", "Together these used 25 vCPU-minutes."]}}